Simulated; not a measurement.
{"formula": "Y2SiB3", "space_group": "Fmmm", "property": "relaxed structure and formation energy", "method": {"name": "r²SCAN", "program": "dft", "known_error": "On alloys and other crystals with few anions or none in our tests, it missed measured formation enthalpies by 0.05 eV per atom and volumes by 1.5% on average. Its competing phases and elements may have used any of our builds. Put on one zero, their energies agreed within 0.13 meV per atom in nine of ten, but about one magnetic run in fifty ended in another state."}, "notes": ["A learned potential took the relaxation's first steps, and DFT finished it. No distortion of lower symmetry was looked for, except any that an order of spins or orbitals brings, so the crystal may be unstable against one.", "The hull is built from a list of measured and predicted phases of these elements, in the same method. Most of those were relaxed by a learned potential and then loosely by DFT, which in a few left the potential's cell as it was.", "In our tests the cohesive energies of 22 transition metals missed by 0.4 eV per atom on average, and a compound carries its elements' errors in proportion.", "The states at the Fermi level are averaged over about 0.1 eV.", "A label such as Y1 counts that element's sites, in the structure's order.", "Our list of phases has no other structure of this formula, so none was compared."], "values": {"formation_energy_eV_per_atom": -0.691, "energy_above_hull_meV_per_atom": 62, "cohesive_energy_eV_per_atom": 5.94, "band_gap_eV": 0.0, "states_at_fermi_level_per_eV_per_atom": 0.25, "unenhanced_sommerfeld_coefficient_mJ_per_K2_per_mol_of_atoms": 0.58, "density_g_per_cm3": 4.82, "volume_Å3_per_atom": 13.68, "magnetic_order": "none", "dimensions_of_bonding": 3, "is_polar": false, "nearest_neighbours_Å": {"B–B": 1.82, "Si–B": 2.12, "Y–B": 2.7, "Y–Si": 2.83}, "neighbours": {"Y1": "4 Si at 2.83 Å, 8 B at 2.88 Å and 6 Y at 3.42 Å", "Y2": "10 B (6 at 2.70 and 4 at 2.91 Å), 2 Si at 2.85 Å and 6 Y at 3.42 Å", "Si": "3 B at 2.12 Å and 6 Y (4 at 2.83 and 2 at 2.85 Å) [SiB₃ trigonal plane]", "B1": "2 B at 1.83 Å (120° apart), 1 Si at 2.12 Å and 6 Y (2 at 2.70 and 4 at 2.88 Å)", "B2": "2 B at 1.82 and 1.83 Å (120° apart), 1 Si at 2.12 Å and 6 Y (2 at 2.70, 2 at 2.88 and 2 at 2.91 Å)"}, "shortest_distances_of_other_pairs_Å": {"Si–Si": 3.93}, "lowest_mixture_of_other_formulas": [{"formula": "Y5Si2B8", "space_group": "P4/mbm", "share_of_atoms": 0.625, "formation_energy_eV_per_atom": -0.746, "structure_is_from": "the Materials Project"}, {"formula": "YB4", "space_group": "P4/mbm", "share_of_atoms": 0.208, "formation_energy_eV_per_atom": -0.66, "structure_is_from": "the Materials Project"}, {"formula": "YSi", "space_group": "Cmcm", "share_of_atoms": 0.167, "formation_energy_eV_per_atom": -0.9, "structure_is_from": "the Materials Project"}], "energy_above_that_mixture_meV_per_atom": 62}, "structure": {"cell": {"a": 6.838, "b": 8.114, "c": 11.832}, "sites": [["Y", "8f", 0.25, 0.25, 0.25], ["Y", "8h", 0, 0.2449, 0], ["Si", "8i", 0, 0, 0.3341], ["B", "8i", 0, 0, 0.1546], ["B", "16n", 0.2315, 0, 0.0771]], "relaxed_in": "r²SCAN", "before_relaxation": {"source": "a calculated one from the Alexandria database", "space_group": "Fmmm", "cell": {"a": 6.847, "b": 8.108, "c": 11.839}, "sites": [["Y", "8f", 0.25, 0.25, 0.25], ["Y", "8h", 0, 0.2449, 0], ["Si", "8i", 0, 0, 0.334], ["B", "8i", 0, 0, 0.1544], ["B", "16n", 0.2313, 0, 0.077]]}}, "notes_on_the_results": {"notes": ["The formation energy is relative to hcp Y (ferromagnetic in r²SCAN, unlike the real metal; the moments lower that metal by about 40 meV per Y atom), diamond Si and α-rhombohedral B.", "No lower state came from starting with parallel spins.", "Its electrons could fill whole bands, but these overlap the next by at least 1.41 eV."]}, "run_times": {"relaxation_and_ground_state": ["The learned potential PET-MAD, first guess at the structure, which DFT may not use (12 atoms): 14 s on 4 vCPUs (AMD EPYC).", "r²SCAN single point, 4 runs (12 atoms): from 4 s (180 k-points, light settings) to 14 s (180 k-points, spin-polarised, light settings) on 4 vCPUs, summing to 36 s.", "r²SCAN single point (12 atoms, 600 k-points): 10 s on 16 vCPUs (AMD EPYC).", "r²SCAN relaxation, 2 runs (12 atoms): 7 s (245 k-points, 6 steps) and 9 s (600 k-points, 4 steps) on 16 vCPUs (AMD EPYC).", "r²SCAN single point with band energies (12 atoms, 288 k-points, bands at 251 k-points): 8 s on 16 vCPUs (AMD EPYC).", "Together these used 12 vCPU-minutes."]}}